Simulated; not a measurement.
{"formula": "Mg8Au2Ga", "space_group": "Immm", "property": "plasma frequency and Fermi velocity", "method": {"name": "r²SCAN", "program": "The DFT code and BoltzTraP2 26.3.1", "known_error": "In our tests on 28 metals, its plasma frequencies missed the measured ones by 13% in the median and were mostly too high, most of all in the magnets Fe and FeSn, at 1.7 and 2.6 times the measured."}, "notes": ["BoltzTraP2 interpolated the bands from 2921 irreducible k-points. The sums over the Fermi surface are at 300 K, without spin–orbit coupling. The plasma frequency is Drude's, unscreened. All electrons are taken to have one mean free path λ, which isn't calculated. Correlations that make electrons heavier are left out."], "structure": {"cell": {"a": 4.549, "b": 6.93, "c": 13.675}, "sites": [["Mg", "4g", 0, 0.2897, 0], ["Mg", "4i", 0, 0, 0.1622], ["Mg", "8l", 0, 0.2271, 0.3417], ["Au", "4j", 0.5, 0, 0.3193], ["Ga", "2b", 0, 0.5, 0.5]], "relaxed_in": "r²SCAN", "starting_structure": "a calculated one from the Alexandria database"}, "values": {"plasma_frequency_eV": 5.59, "rms_fermi_velocity_1e5_m_per_s": 9.24, "resistivity_times_mean_free_path_1e-16_ohm_m2": 15.2, "lowest_plasma_frequency_eV": 5.26, "highest_plasma_frequency_eV": 6.08, "resistivity_times_mean_free_path_along_best_axis_1e-16_ohm_m2": 13.2, "resistivity_times_mean_free_path_along_worst_axis_1e-16_ohm_m2": 17.5}, "ground_state": {"method": "r²SCAN", "program": "dft", "energy_above_hull_meV_per_atom": 32, "magnetic_order": "none"}, "notes_on_the_results": {"notes": ["The plasma frequency is 6.08 eV along a, 5.42 along b and 5.26 along c, with a root mean square of 5.59. On their own k-mesh, these sums have 0.27 states per eV and atom at the Fermi level.", "The resistivity times λ is 13.2 × 10⁻¹⁶ Ω m² along a, 15.6 along b and 17.5 along c, with a harmonic mean of 15.2."]}, "run_times": {"this_property": ["r²SCAN single point with band energies, 10 runs (11 atoms, 192 k-points): from 7 s (bands at 65 k-points) to 41 s (bands at 1,461 k-points) on 16 vCPUs (AMD EPYC), summing to 3.4 min.", "BoltzTraP2, band interpolation and Boltzmann transport, 5 runs (11 atoms, 6 bands): from 9 s (65 irreducible k-points) to 58 s (2,921 irreducible k-points) on 4 vCPUs (AMD EPYC), summing to 1.8 min.", "Together these used 62 vCPU-minutes."]}}